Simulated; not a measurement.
{"formula": "ZrSn2Se4", "space_group": "Pbam", "property": "relaxed structure and formation energy", "method": {"name": "r²SCAN+rVV10", "program": "dft", "known_error": "On crystals of molecules or chains in our tests, it missed measured formation enthalpies by 0.07 eV per atom and volumes by 3% on average. Its competing phases and elements may have used one too. Put on one zero, their energies agreed within 0.13 meV per atom in nine of ten, but about one magnetic run in fifty ended in another state."}, "notes": ["A learned potential took the relaxation's first steps, and DFT finished it. No distortion of lower symmetry was looked for, except any that an order of spins or orbitals brings, so the crystal may be unstable against one.", "The values with spin–orbit coupling rest on a further run, with no atom moved. All the others leave it out.", "The hull is built from a list of measured and predicted phases of these elements, in the same method. Most of those were relaxed by a learned potential and then loosely by DFT, which in a few left the potential's cell as it was.", "In our tests the cohesive energies of 22 transition metals missed by 0.4 eV per atom on average, and a compound carries its elements' errors in proportion.", "A label such as Se1 counts that element's sites, in the structure's order.", "The formation energy is relative to ω-Zr (lower in r²SCAN+rVV10 than its usual form), grey Sn and trigonal Se.", "Our list of phases has no other structure of this formula, so none was compared."], "caution": "Some of these results are doubtful; see the notes after them.", "values": {"formation_energy_eV_per_atom": -0.91, "energy_above_hull_meV_per_atom": 38, "cohesive_energy_eV_per_atom": 4.3, "band_gap_eV": 0.7, "gap_is_direct": false, "least_direct_gap_eV": 0.75, "density_g_per_cm3": 5.37, "volume_Å3_per_atom": 28.5, "magnetic_order": "none", "formation_energy_with_spin_orbit_eV_per_atom": -0.904, "band_gap_with_spin_orbit_eV": 0.68, "least_direct_gap_with_spin_orbit_eV": 0.73, "dimensions_of_bonding": 1, "is_polar": false, "nearest_neighbours_Å": {"Zr–Se": 2.71, "Sn–Se": 2.72}, "neighbours": {"Zr": "6 Se (2 at 2.71 and 4 at 2.72 Å) [ZrSe₆ octahedron]", "Sn": "5 Se (2 at 2.72, 1 at 2.76 and 2 at 3.49 Å) [SnSe₃ trigonal pyramid; 1 more Se at 3.73 Å]", "Se1": "1 Zr at 2.71 Å and 4 Sn (2 at 2.72 and 2 at 3.49 Å)", "Se2": "2 Zr at 2.72 Å and 1 Sn at 2.76 Å"}, "shortest_distances_of_other_pairs_Å": {"Zr–Sn": 3.85, "Zr–Zr": 3.9, "Sn–Sn": 3.9}, "lowest_mixture_of_other_formulas": [{"formula": "ZrSnSe3", "space_group": "Pnma", "share_of_atoms": 0.714, "formation_energy_eV_per_atom": -1.135, "structure_is_by_analogy": true}, {"formula": "SnSe", "space_group": "Pnma", "share_of_atoms": 0.286, "formation_energy_eV_per_atom": -0.478, "structure_is_from": "the Materials Project"}], "energy_above_that_mixture_meV_per_atom": 38}, "structure": {"cell": {"a": 7.953, "b": 12.875, "c": 3.896}, "sites": [["Zr", "2a", 0, 0, 0], ["Sn", "4h", 0.1628, 0.3479, 0.5], ["Se", "4g", 0.1099, 0.8011, 0], ["Se", "4h", 0.2237, 0.0505, 0.5]], "relaxed_in": "r²SCAN+rVV10", "before_relaxation": {"source": "a calculated one from the Alexandria database", "space_group": "Pbam", "cell": {"a": 7.883, "b": 13.642, "c": 3.932}, "sites": [["Zr", "2a", 0, 0, 0], ["Sn", "4h", 0.1672, 0.3484, 0.5], ["Se", "4g", 0.0974, 0.8077, 0], ["Se", "4h", 0.2302, 0.0431, 0.5]]}}, "notes_on_the_results": {"notes": ["Through its 6 Se, Zr shares edges with 2 Zr and 4 Sn, and corners with 4 Sn. Through its 5 Se, Sn shares edges with 2 Zr and 4 Sn, and corners with 2 Zr and 4 Sn (Sn–Se–Sn 159°).", "The strongest bonds, judged by their lengths, form chains, and the shortest contact between those is Sn–Se at 3.49 Å.", "No moments survive from a start with parallel spins.", "The band gap is indirect, from a point near k = (0.38, 0, 0) to a point near k = (0.13, 0, 0). At their nearest, the two edges' k-points lie 0.19 Å⁻¹ apart. The least direct gap lies at a point near k = (0.38, 0, 0). Here k is in the reciprocal axes of the conventional cell.", "At its size, the gap in r²SCAN+rVV10 is typically 20 to 40% too narrow, by our tests, and can be under half the real one."]}, "run_times": {"relaxation_and_ground_state": ["The learned potential PET-MAD, first guess at the structure, which DFT may not use (14 atoms): 12 s on 4 vCPUs (Intel Xeon).", "r²SCAN+rVV10 single point, 2 runs (14 atoms): 21 s (36 k-points) and 27 s (24 k-points, spin-polarised) on 4 vCPUs (AMD EPYC).", "r²SCAN+rVV10 single point (14 atoms, 128 k-points): 10 s on 16 vCPUs (AMD EPYC).", "r²SCAN+rVV10 relaxation, 2 runs (14 atoms): 14 s (120 k-points, 2 steps) and 20 s (48 k-points, 9 steps) on 16 vCPUs (AMD EPYC).", "r²SCAN+rVV10 single point with band energies, 2 runs (14 atoms, 60 k-points): 10 s (bands at 20 k-points) and 20 s (bands at 91 k-points) on 16 vCPUs (AMD EPYC).", "r²SCAN+rVV10+SOC single point with band energies (14 atoms, 36 k-points, bands at 13 k-points): 22 s on 16 vCPUs (AMD EPYC).", "Together these used 30 vCPU-minutes."]}}